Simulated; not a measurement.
{"formula": "Mg3Au", "space_group": "P6_3/mmc", "property": "surface energy and work function", "of": {"face": "(1 0 -1 1)", "termination": "Mg, with 2 Mg at 0.60 Å beneath it as cut"}, "method": {"name": "r²SCAN on a slab", "program": "dft", "known_error": "In our r²SCAN tests, work functions were 0.2 eV too low on average and up to 0.7 (37 faces of 16 crystals), and five elements' mean surface energies within 21% of measurement; compounds' are untested."}, "notes": ["The surface stress is rough: in our test on one face of a metal, it went from 0.8 to 1.9 N/m with the mesh and the thickness.", "The cut breaks 25.1 Mg–Mg (2.93 to 3.07 Å) and 18.2 Mg–Au (2.70 to 3.07 Å) bonds per nm², for the two new faces together.", "The slab is bare and stoichiometric. A learned potential (PET-OMat) chose its cut and starting positions, from which r²SCAN relaxed it, with its middle held. A reconstruction may have been missed, and no other thickness was tried.", "The values leave out spin–orbit coupling.", "The remaining notes are on the crystal's structure and ground state.", "A real form can lie above another if it is made at high pressure or temperature. DFT can also misrank two forms, as r²SCAN puts rutile above anatase, and hcp Co above bcc."], "caution": "The crystal's structure or ground state is in some doubt; see the notes after the results.", "structure": {"cell": {"a": 4.675, "c": 8.461}, "sites": [["Mg", "2b", 0, 0, 0.25], ["Mg", "4f", "1/3", "2/3", 0.5771], ["Au", "2c", "1/3", "2/3", 0.25]], "relaxed_in": "r²SCAN", "starting_structure": "a calculated one from the Materials Project", "slab": {"atoms": 24, "thickness_A": 11.0, "surface_cell": {"a": 4.68, "b": 9.67, "gamma": 76.0}}}, "values": {"surface_energy_J_per_m2": 0.99, "work_function_eV": 3.37, "tensile_surface_stress_averaged_over_directions_N_per_m": 0.5, "outer_atoms_move_out_from_slab_middle_A": {"Mg": -0.28}}, "ground_state": {"method": "r²SCAN", "program": "dft", "energy_above_hull_meV_per_atom": 19, "magnetic_order": "none"}, "notes_on_the_results": {"notes": ["The remaining notes are on the crystal's structure and ground state.", "The crystal lies 19 meV per atom above another structure of this formula, a measured one (COD 1510235) in space group P-3c1."]}, "run_times": {"this_property": ["The learned potential PET-OMat, first guess at the structure, which DFT may not use (8 atoms): 10 s on 4 vCPUs (AMD EPYC).", "The learned potential PET-OMat, screening and relaxations of candidate slabs, 4 runs (at most 112 atoms): from 32 s (1 face) to 3.3 min (13 faces) on 16 vCPUs (AMD EPYC), summing to 5.7 min.", "r²SCAN relaxation in a fixed cell, 4 runs (cell with vacuum): from 19 s (24 atoms, 40 k-points, 4 steps) to 32 s (32 atoms, 40 k-points, 5 steps) on 16 vCPUs, summing to 96 s.", "r²SCAN single point, 5 runs: from 13 s (16 atoms, 672 k-points) to 38 s (24 atoms, 72 k-points, cell with vacuum) on 16 vCPUs, summing to 1.8 min.", "r²SCAN single point, 2 runs (8 atoms): 25 s (1,428 k-points) and 39 s (1,296 k-points) on 4 vCPUs (AMD EPYC).", "Together these used 2.5 vCPU-hours.", "These runs were for 4 cuts of its faces together."]}}